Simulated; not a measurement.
{"formula": "EuIn2", "space_group": "P6_3/mmc", "property": "plasma frequency and Fermi velocity", "method": {"name": "r²SCAN", "program": "The DFT code and BoltzTraP2 26.3.1", "known_error": "In our tests on 28 metals, its plasma frequencies missed the measured ones by 13% in the median and were mostly too high, most of all in the magnets Fe and FeSn, at 1.7 and 2.6 times the measured."}, "notes": ["BoltzTraP2 interpolated the bands from 280 irreducible k-points. The sums over the Fermi surface are at 300 K, without spin–orbit coupling. The plasma frequency is Drude's, unscreened. All electrons are taken to have one mean free path λ, which isn't calculated. Correlations that make electrons heavier are left out.", "These are the figures of the magnetic order that is given, and can change much with that order.", "The remaining notes are on the crystal's structure and ground state.", "r²SCAN puts Eu's filled 4f levels too high, which narrows the gap of a compound of divalent Eu or closes it, and its volume can be 5% too small.", "r²SCAN can choose the wrong magnetic order in a metal."], "caution": "The crystal's structure or ground state is in some doubt; see the notes after the results.", "structure": {"cell": {"a": 4.989, "c": 7.838}, "sites": [["Eu", "2b", 0, 0, 0.25], ["In", "4f", "1/3", "2/3", 0.0453]], "relaxed_in": "r²SCAN", "starting_structure": "a measured one from the Crystallography Open Database"}, "values": {"plasma_frequency_eV": 1.69, "rms_fermi_velocity_1e5_m_per_s": 4.58, "resistivity_times_mean_free_path_1e-16_ohm_m2": 81.8, "lowest_plasma_frequency_eV": 1.26, "highest_plasma_frequency_eV": 1.87, "resistivity_times_mean_free_path_along_best_axis_1e-16_ohm_m2": 67.5, "resistivity_times_mean_free_path_along_worst_axis_1e-16_ohm_m2": 141, "spin_polarisation_of_current_percent": 39}, "ground_state": {"method": "r²SCAN", "program": "dft", "energy_above_hull_meV_per_atom": 0, "magnetic_order": "ferromagnetic"}, "notes_on_the_results": {"notes": ["The plasma frequency is 1.87 eV in the ab plane and 1.26 along c, with a root mean square of 1.69.", "The resistivity times λ is 67.5 × 10⁻¹⁶ Ω m² in the ab plane and 141 along c, with a harmonic mean of 81.8.", "The mean plasma frequency is 1.41 eV for the majority spin and 0.93 eV for the minority spin, which add in squares. In these sums the two spins have 0.11 and 0.03 states per eV and atom, with root-mean-square velocities of 4.33 and 5.35 × 10⁵ m/s. With one relaxation time, the current's spin polarisation is 39%, in favour of the majority spin.", "The remaining notes are on the crystal's structure and ground state.", "Learned potentials relaxed some other structures of this formula and put them higher, and DFT didn't calculate them, so one may still be lower."]}, "run_times": {"this_property": ["r²SCAN single point with band energies, 5 runs (6 atoms, 800 k-points, spin-polarised): from 11 s (bands at 56 k-points) to 20 s (bands at 320 k-points) on 16 vCPUs (AMD EPYC), summing to 86 s.", "BoltzTraP2, band interpolation and Boltzmann transport, 3 runs (6 atoms): from 14 s (20 bands, 56 irreducible k-points) to 18 s (21 bands, 105 irreducible k-points) on 4 vCPUs (AMD EPYC), summing to 47 s.", "Together these used 26 vCPU-minutes."]}}